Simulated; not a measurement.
{"formula": "CsTeF6", "space_group": "R-3m", "property": "electric field gradients and quadrupole couplings", "method": {"name": "r²SCAN", "program": "dft", "known_error": "In our tests on 74 crystals, none a known magnet or with a U, 83 quadrupole couplings lay typically 10% from the measured ones, but small ones can be far off, and in four salts with nearly degenerate d orbitals Fe's Mössbauer splittings were mostly 1.6 to 3 times too large."}, "notes": ["The gradients are for atoms at rest. Vzz is the tensor's principal value of largest size. A coupling is the size of eQVzz/h, for the isotope's tabulated quadrupole moment Q (Stone, IAEA, INDC(NDS)-0833, 2021).", "Spin–orbit coupling is left out, which can move the gradients at and beside Te. In our tests it moved some heavy elements' by next to nothing, and Bi's in Bi₂Se₃ by over half.", "The gradients are those of the magnetic state, whose order, uneven filling of the orbitals or slight distortion can give a site a gradient or an asymmetry that the structure's symmetry forbids. Where it makes a site's atoms differ, the largest is given. An NQR line leaves out the hyperfine field of that order, which would split it.", "The remaining notes are on the crystal's structure and ground state.", "r²SCAN can choose the wrong magnetic order, or give one to a crystal that really has none."], "caution": "The crystal's structure or ground state is in some doubt; see the notes after the results.", "values": {"sites": {"Cs": {"Vzz_1e21_V_per_m2": 4.46, "asymmetry": 0.0, "Vzz_axis": "along c", "isotope": "133Cs", "quadrupole_coupling_size_MHz": 0.37, "highest_NQR_line_MHz": 0.079}, "Te": {"Vzz_1e21_V_per_m2": -1.29, "asymmetry": 0.0}, "F": {"Vzz_1e21_V_per_m2": 15.1, "asymmetry": 0.07}}}, "structure": {"cell": {"a": 8.132, "c": 8.183}, "sites": [["Cs", "3a", 0, 0, 0], ["Te", "3b", 0, 0, 0.5], ["F", "18h", 0.1121, 0.8879, 0.6419]], "relaxed_in": "r²SCAN", "starting_structure": "a calculated one from the Alexandria database"}, "ground_state": {"method": "r²SCAN", "program": "dft", "energy_above_hull_meV_per_atom": 71, "magnetic_order": "ferromagnetic", "kind_of_order_is_decided_in_this_method": false}, "notes_on_the_results": {"notes": ["The remaining notes are on the crystal's structure and ground state.", "The magnetic order is undecided, since a rougher run with opposed spins, which are slight within the atomic spheres, ended near or below parallel spins and wasn't followed up.", "In r²SCAN, a gap as narrow as this crystal's is often half the real one, or less.", "By the formula's charges, its Te has a partly filled s shell, so in the real crystal those ions may split into two valences, and have no moments. In our tests the lowest forms of BaBiO₃, SrBiO₃ and BiO₂ had two Bi sites and no moments."]}, "run_times": {"this_property": ["r²SCAN single point with electric field gradients (8 atoms, 7×7×7 k-mesh, spin-polarised): 52 s on 4 vCPUs (Intel Xeon)."]}}